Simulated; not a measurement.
{"formula": "NiPt9Al2", "space_group": "P4/mmm", "property": "Bader charges", "method": {"name": "r²SCAN, with Bader's analysis of the density", "program": "our DFT code", "known_error": "In our tests on over 100 crystals, our DFT code's and VASP's mean charges of an element differed by 0.01 e in the median, and by about 0.3 e at most, in perchlorates, where our DFT code's match a calculation with all the electrons."}, "notes": ["Sites are numbered by element in the order of the structure's list, and are given only where an element's atoms differ by 0.05 e or more.", "A Bader charge is not an oxidation state: in a salt it's usually smaller, and in an alloy it also counts how the atoms share the space.", "Our own script averages the atoms' charges, and gives any maximum of the density on a bond between two like atoms of a non-metal or metalloid to those atoms.", "Electrons between the atoms, as in an electride, count as an atom's unless the density has a maximum there.", "The values leave out spin–orbit coupling.", "The remaining notes are on the crystal's structure and ground state.", "r²SCAN can give a metal moments that are too large, or that the real one lacks, and can choose the wrong order."], "caution": "The crystal's structure or ground state is in some doubt; see the notes after the results.", "structure": {"cell": {"a": 3.879, "c": 11.643}, "sites": [["Ni", "1a", 0, 0, 0], ["Pt", "1c", 0.5, 0.5, 0], ["Pt", "2e", 0, 0.5, 0.5], ["Pt", "2h", 0.5, 0.5, 0.3332], ["Pt", "4i", 0, 0.5, 0.1658], ["Al", "2g", 0, 0, 0.3306]], "relaxed_in": "r²SCAN", "starting_structure": "a calculated one from the Alexandria database"}, "values": {"mean_charges_e": {"Ni": 0.56, "Pt": -0.55, "Al": 2.19}, "charges_of_unlike_sites_e": {"Pt1": -0.21, "Pt2": -0.69, "Pt3": -0.71, "Pt4": -0.48}, "mean_basin_volumes_Å3": {"Ni": 10.0, "Pt": 17.2, "Al": 5.0}}, "ground_state": {"method": "r²SCAN", "program": "our DFT code", "energy_above_hull_meV_per_atom": 33, "magnetic_order": "ferromagnetic", "kind_of_order_is_decided_in_this_method": false}, "notes_on_the_results": {"notes": ["The remaining notes are on the crystal's structure and ground state.", "The magnetic order is undecided, since the lowest states are too close to rank with confidence.", "A distortion to a lower symmetry shifts atoms by up to 0.02 Å, which is averaged out in the structure that is given."]}, "run_times": {"this_property": ["Our DFT code, r²SCAN single point with Bader charges (24 atoms, 270 k-points, spin-polarised): 5.2 min on 16 vCPUs (Intel Xeon)."]}}